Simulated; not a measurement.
{"formula": "Bi3AsSe3", "space_group": "P2_1/m", "property": "electric field gradients and quadrupole couplings", "method": {"name": "r²SCAN+rVV10", "program": "dft", "known_error": "In our tests on 74 crystals, 83 quadrupole couplings of various elements lay typically 10% from the measured ones, and within 25% four times in five, though small ones can be far off."}, "notes": ["The gradients are for atoms at rest. Vzz is the tensor's principal value of largest size. A coupling is the size of eQVzz/h, for the isotope's tabulated quadrupole moment Q (Stone, IAEA, INDC(NDS)-0833, 2021, and for Bi arXiv:2503.19488). A site's number counts its element's sites in the structure's order. The gradients are calculated with harder PAW data than usual, which can change the gradients at elements other than Bi by about a tenth.", "Spin–orbit coupling is left out, which can move the gradients at and beside Bi. In our tests it moved some heavy elements' by next to nothing, and Bi's in Bi₂Se₃ by over half.", "The remaining notes are on the crystal's structure and ground state.", "Without spin–orbit coupling, the gap in r²SCAN+rVV10 of a compound of Pb, Bi or Po can be far wider than the real one, as it is in PbTe and Bi₂Te₃.", "With spin–orbit coupling a gap in r²SCAN+rVV10 is usually too narrow, so it needn't be nearer the real one than the gap without."], "values": {"sites": {"Bi1": {"Vzz_1e21_V_per_m2": -7.06, "asymmetry": 0.47, "Vzz_axis": "along c (towards a neighbouring Se)", "isotope": "209Bi", "quadrupole_coupling_size_MHz": 72.1, "highest_NQR_line_MHz": 11.8}, "Bi2": {"Vzz_1e21_V_per_m2": -6.46, "asymmetry": 0.37, "Vzz_axis": "along c (along its bonds to As and Se)", "isotope": "209Bi", "quadrupole_coupling_size_MHz": 65.9, "highest_NQR_line_MHz": 10.9}, "Bi3": {"Vzz_1e21_V_per_m2": 3.92, "asymmetry": 0.66, "Vzz_axis": "at 33° to its shortest bond (to Se)", "isotope": "209Bi", "quadrupole_coupling_size_MHz": 40.0, "highest_NQR_line_MHz": 6.42}, "As": {"Vzz_1e21_V_per_m2": -3.84, "asymmetry": 0.19, "isotope": "75As", "quadrupole_coupling_size_MHz": 28.9, "highest_NQR_line_MHz": 14.5}, "Se1": {"Vzz_1e21_V_per_m2": 16.3, "asymmetry": 0.19}, "Se2": {"Vzz_1e21_V_per_m2": 7.23, "asymmetry": 0.31}, "Se3": {"Vzz_1e21_V_per_m2": -21.1, "asymmetry": 0.11}}}, "structure": {"cell": {"a": 8.431, "b": 4.177, "c": 11.841, "beta": 93.71}, "sites": [["Bi", "2e", 0.1283, 0.25, 0.3645], ["Bi", "2e", 0.1584, 0.25, 0.881], ["Bi", "2e", 0.6295, 0.25, 0.3508], ["As", "2e", 0.1361, 0.25, 0.6317], ["Se", "2e", 0.0947, 0.25, 0.1315], ["Se", "2e", 0.6019, 0.25, 0.1188], ["Se", "2e", 0.6404, 0.25, 0.6198]], "relaxed_in": "r²SCAN+rVV10", "starting_structure": "a calculated one from the Alexandria database"}, "ground_state": {"method": "r²SCAN+rVV10", "program": "dft", "energy_above_hull_meV_per_atom": 59, "magnetic_order": "none"}, "notes_on_the_results": {"notes": ["By Löwdin's projections, Bi1's p orbital along the axis of Vzz holds 0.82 electrons, and the two across it 0.80 each on average; Bi2's p orbital along the axis of Vzz holds 0.80 electrons, and the two across it 0.77 each on average; Bi3's p orbital along the axis of Vzz holds 0.79 electrons, and the two across it 0.83 each on average. These counts move charge from anions to cations, so they compare only between sites with like neighbours, and to about 0.03 electron. In our tests an imbalance of under 0.2 electron followed the gradient poorly."]}, "run_times": {"this_property": ["r²SCAN+rVV10 single point with electric field gradients (14 atoms, 100 k-points, 800 eV cutoff): 37 s on 16 vCPUs (AMD EPYC).", "r²SCAN+rVV10 single point (14 atoms, 100 k-points): 20 s on 16 vCPUs (AMD EPYC).", "Together these used 15 vCPU-minutes."]}}